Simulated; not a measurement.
{"formula": "Tc3Pt", "space_group": "P6_3/mmc", "property": "optical response and colour of a metal", "method": {"name": "r²SCAN", "program": "dft", "known_error": "In our tests on 21 metals, its reflectance near 633 nm missed the measured one by 4 percentage points in the median, but by 19 to 28 in copper, TiN and AuAl₂, and in an earlier test by 38 in VN."}, "notes": ["The spectrum is that of independent particles, without local fields or spin–orbit coupling. The free electrons' damping isn't calculated, but taken as 0.1 eV. The transitions between bands are smeared by 0.1 eV, and their lifetimes, which would smooth peaks and dips, are left out.", "A reflectance is a flat surface's at normal incidence, and the colour is that of its mirror reflection in daylight. They and ε are means over polarisations. The film is free-standing and has that mean ε, and the sunlight is AM1.5G. The sphere is far smaller than the wavelength, and a value for a range is a mean over photon energy.", "The lowest plasmon is taken as the first energy at which ε₁ rises through zero with an ε₂ under 2, or under 5 if that zero is sharp. The strongest peak of energy loss can lie far higher. Over 8 eV ε₁ often grazes zero, so the plasmon can be many eV wide, and another zero could have counted. Its energy hasn't been tested against measurement."], "structure": {"cell": {"a": 5.514, "c": 4.363}, "sites": [["Tc", "6h", 0.8425, 0.685, 0.25], ["Pt", "2c", "1/3", "2/3", 0.25]], "relaxed_in": "r²SCAN", "starting_structure": "a calculated one from the Materials Project"}, "values": {"unscreened_plasma_energy_of_free_electrons_eV": 5.45, "least_unscreened_plasma_energy_over_polarisations_eV": 5.0, "polarisation_of_plasmon_and_onset": "along c", "lowest_plasmon_eV": 19.23, "interband_onset_eV": null, "reflectance_percent": {"450 nm": 69, "550 nm": 63, "633 nm": 63, "650 nm": 62}, "permittivity_at_633_nm": {"ε1": 16, "ε2": 45}, "interband_ε2": {"0.5 eV": 45, "0.75 eV": 57, "1 eV": 55, "1.25 eV": 39, "1.5 eV": 41, "2 eV": 45, "3 eV": 42, "5 eV": 10}, "colour_CIELAB": {"L*": 84, "a*": 0, "b*": -4, "C*": 4}, "sunlight_absorbed_by_an_opaque_piece_percent": 35, "daylight_through_a_10_nm_film_percent": 7, "width_of_hyperbolic_range_eV": 0.0, "absorption_of_a_small_sphere_in_water_um2_per_um3": {"400 to 700 nm": 5.1, "700 to 1350 nm": 2.7}, "mean_interband_ε2_from_800_to_2500_nm": 48}, "ground_state": {"method": "r²SCAN", "program": "dft", "energy_above_hull_meV_per_atom": 0, "magnetic_order": "none"}, "notes_on_the_results": {"notes": ["The free electrons' plasma energy is 5.45 eV (5.0 across c and 6.2 along c). The plasmon is given for light polarised along c, where the crystal conducts best. That polarisation's ε₁ first rises through zero at 0.72 eV, but with an ε₂ of 62 that is too damped to count as a plasmon. The lowest zero that is sharp, or has little loss, is the plasmon at 19.23 eV.", "Up to 8 eV, the mean ε₂ of the transitions between bands has local peaks of 57 at 0.8 eV and 54 at 2.5 eV. For light polarised along c, the ε₂ of the transitions between bands is already over 1 at 0.3 eV, the lowest energy that is looked at, so no onset is given. A clear window, in which it stays under 1 just above the plasmon, is looked for only where the plasmon lies under 5 eV.", "At 633 nm, depending on the polarisation, it reflects 62% across c and 64% along c, a contrast of 2 points.", "The absorption of a small sphere of it in water has no strong, clear peak between 0.5 and 5 eV, but rises to 35 μm² per μm³ by 5 eV. The sphere's plasmon needs ε₁ near −3.5 and a small ε₂.", "From 2.54 eV to 2.67 eV, ε₁ is negative for one polarisation and positive for another, and that is the widest of several such stretches. But to count as hyperbolic it has to be larger in size than ε₂ in both, and no such range is 0.05 eV wide. Within that stretch it comes nearest at 2.59 eV, where ε is 3.2 + 54i across c and −2.7 + 50i along c."]}, "run_times": {"this_property": ["r²SCAN single point with independent-particle optics (8 atoms, 640 k-points, 140 bands, k·p interpolation between the k-points): 2.9 min on 4 vCPUs (Intel Xeon)."]}}